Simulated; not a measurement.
{"formula": "K2AgSbS4", "space_group": "Pnn2", "property": "point defect", "of": {"defect": "interstitial S"}, "method": {"name": "r²SCAN+rVV10 supercell at one k-point, searched from several starting structures in PBEsol, corrected for its size, and set against HSE06's band edges", "program": "VASP 6.6.1, with our DFT code for the band edges and the permittivity, our DFT code for the search for higher spins, and pydefect 0.10.1 for the correction"}, "notes": ["Charges from +2 to −2 were calculated, in a supercell of 64 atoms whose images lie 12.9 Å apart. There, at one mean-value k-point, away from Γ, VASP relaxed 16 defect structures with PBEsol, and then, with r²SCAN+rVV10, the best at each charge that the defect held. A relaxation stops, often at its first step in the second functional, once it is predicted to gain under 4 meV more in the first or 8 meV in the second, and that gain is counted. One that runs out of steps may have up to 50 meV left. The size correction (after Kumagai and Oba) uses a static permittivity of 8.4 to 8.9 by axis.", "The remaining notes are on the crystal's structure and ground state.", "r²SCAN+rVV10 puts Cu's and Ag's filled d levels too high, so such a compound's gap is typically 0.6 to 1.1 eV too narrow, and can close."], "caution": "Some of these results are doubtful; see the notes after them.", "values": {"host_band_gap_eV": 2.2, "stable_charges": [1, 0], "further_charges_may_be_stable": true, "transition_levels": [{"charges": "+1/0", "above_valence_band_eV": 0.34, "below_conduction_band_eV": 1.86}], "formation_energy_with_fermi_level_at_valence_band_top_eV": {"+1": 0.65, "0": 0.99}, "formation_energy_with_fermi_level_in_mid_gap_eV": 0.99, "growth_for_these_energies": {"favours_the_defect": "most", "chemical_potentials_from_elements_at_0_K_eV": {"S": -0.06}, "in_equilibrium_with": ["solid AgS₂ (structure by analogy)", "solid KAg₅S₃ from the Materials Project", "solid KSbS₂ from the Materials Project", "solid K₃SbS₄ from the Materials Project"]}, "unpaired_electrons": {"+1": 1, "0": 0}}, "structure": {"cell": {"a": 10.212, "b": 10.494, "c": 7.852}, "sites": [["K", "2a", 0, 0, 0], ["K", "2b", 0, 0.5, 0.3376], ["K", "4c", 0.2548, 0.2291, 0.4994], ["Ag", "2a", 0, 0, 0.5125], ["Ag", "2b", 0, 0.5, 0.7968], ["Sb", "4c", 0.2281, 0.7742, 0.5001], ["S", "4c", 0.0449, 0.7974, 0.3196], ["S", "4c", 0.075, 0.2783, 0.8438], ["S", "4c", 0.2145, 0.9486, 0.6881], ["S", "4c", 0.2182, 0.577, 0.64]], "relaxed_in": "r²SCAN+rVV10", "starting_structure": "a measured one from the Crystallography Open Database"}, "ground_state": {"method": "r²SCAN+rVV10", "program": "our DFT code", "energy_above_hull_meV_per_atom": 2, "magnetic_order": "none"}, "notes_on_the_results": {"notes": ["Aligned by the mean electrostatic potential, HSE06's valence-band top lies 0.42 eV below r²SCAN+rVV10's, and its conduction-band bottom 0.27 eV above r²SCAN+rVV10's, whose gap is 1.51 eV with the supercell's settings. These values leave out spin–orbit coupling, which hardly changes the ground state's gap. Unless it is said below, a deep level stays put while those edges move, so its depth changes by that edge's shift.", "At a charge of −2, it has 1 S at 2.02 Å, and one S atom has moved 1.2 Å towards it. At a charge of 0, it has 1 S at 2.02 Å, and one Ag atom has moved 0.8 Å away from it. At a charge of +1, with one unpaired electron and 47% of the atoms' spin on one S and one Ag, it has 1 S at 1.98 Å, and one Ag atom has moved 0.8 Å away from it.", "At a charge of +2 it or the atoms near it can rearrange, but the best such structure that was found seems to miss being stable by 0.33 eV (which isn't settled) where it comes nearest: it has 1 S at 2.03 Å and 1 Ag at 2.46 Å.", "These energies put the crystal 2 meV per atom above its competing phases of other formulas, which is within the functional's error, so it is taken as level with them, which narrows the chemical potentials' range or fixes them. From its element at 0 K, whatever else that would form, it costs 0.06 eV less.", "Where a closed shell's last filled and first empty orbitals lay close in energy and were at least partly localised, our DFT code relaxed it in r²SCAN+rVV10 both without spin and as a triplet. For the charge of +2, where they lay 0.16 eV apart, the triplet puts a hole into the valence band, and so isn't counted as a state of the defect; its total energy is 0.05 eV lower than the closed shell's. With the true, wider gap the defect might hold such a triplet, so the spin at +2 is unsure in r²SCAN+rVV10. No state with opposed spins and no net moment was sought.", "The following capture's numbers are only for information, and aren't settled, since the energy of one of its two charges isn't. At a charge of −2 the defect can capture a hole from the valence-band top, which frees 1.60 eV. The atoms then move, by 13.5 amu^½ Å in mass-weighted distance, and give 0.77 eV to phonons, so the emission peaks at 0.83 eV. Of that relaxation, 0.15 eV is the correction for the cell's size, mostly for the ions' polarisation beyond it. The motion and its forces are only those within the cell. By the forces that set off that motion, the phonons' mean energy is 10 meV, and so the Huang–Rhys factor is 81. That makes the band 0.20 eV wide at half its height in the cold, and 0.47 eV at 300 K. The two states' parabolas cross 0.22 eV up, which is the classical barrier to capture without light. Any error in HSE06's gap passes into these energies. This capture is at the level (−1/−2), 1.60 eV above the valence-band top and 0.60 eV below the conduction-band bottom. That isn't among the levels above, since the state at a charge of −1 seems to miss being stable by 0.14 eV (which isn't settled) where it comes nearest. In that state, with one unpaired electron and 71% of the atoms' spin on two S and one Sb, it has 1 S at 2.05 Å and 1 Ag at 2.50 Å, and one Ag atom has moved 0.8 Å away from it.", "At a charge of +2 at least one starting structure didn't settle, or rearranged the whole cell, and is left out.", "This method gives each carrier all of its band edge's move from r²SCAN to HSE06, or none of it, though a carrier may really take a part. Carriers that several atoms near the defect share are given none, which may leave the calculated state too low at a charge of +2 and +1. So the energy at a charge of +2 turns on that, and isn't settled.", "At a charge of −2, but for the move of the conduction-band bottom to HSE06's, electrons are bound hardly more deeply than in the perfect crystal, if at all, and may lie on the host. So that charge isn't counted. Whether a charge more negative than 0 is stable isn't known, since that turns on an energy that this method can't give.", "These numbers aren't settled, and are only for information. With the Fermi level at the valence-band top, the formation energy came out at 0.98 eV at a charge of +2, 2.86 eV at −1 and 4.46 eV at −2. Counted from the valence-band top, the runs put the level (0/−2) at 1.74 eV.", "The level (+1/0) lies inside r²SCAN's own valence band, and would leave the gap if it moved with that edge to HSE06's. Each charge's spin was chosen at a k-point that splits degenerate levels, and in PBEsol unless another came close there or a triplet was run as above, so a higher one may be the true one. Only its likeliest places were calculated, so a lower one may have been missed. Only the nearest neighbours are listed, so longer bonds may be left out."], "on_the_method": {"known_error": "This sort of defect wasn't checked systematically, but donors' levels deeper than 0.1 eV were 0.4 eV from measured ones on average, and anion vacancies' 0.6 eV; formation energies were 0.5 eV off for Schottky and Frenkel pairs, nearly all in halides, and a like calculation of neutral oxygen vacancies was 0.8 eV off."}}, "run_times": {"this_property": ["Our DFT code, r²SCAN single point (32 atoms, 3×3×3 k-mesh): 34 s on 4 vCPUs (AMD EPYC).", "Our DFT code, r²SCAN single point (32 atoms, 54 k-points): 22 s on 16 vCPUs (AMD EPYC).", "Our DFT code, r²SCAN single point with band energies, 3 runs (32 atoms): from 17 s (36 k-points, bands at 4 k-points) to 43 s (3×3×3 k-mesh, bands at 47 k-points) on 16 vCPUs, summing to 85 s.", "Our DFT code, HSE06 single point with band energies (32 atoms, 12 k-points, bands at 2 k-points): 3.9 min on 32 vCPUs (Intel Xeon).", "Our DFT code, r²SCAN DFPT Γ-point phonons, permittivity and Born charges with their ground state (32 atoms, 24 k-points, further k-points of its own for the field's response): 3.7 min on 16 vCPUs (AMD EPYC).", "pydefect, finite-size charge corrections, 23 runs: 2 to 3 s each on 4 vCPUs, summing to 50 s.", "Our DFT code, r²SCAN+rVV10 relaxation of a supercell's atoms, to compare its spins, 2 runs (65 atoms, 1 k-point): 89 s (3 steps) and 16 min (spin-polarised, 9 steps) on 4 vCPUs (Intel Xeon).", "Its runs, timed or not, include those on the perfect crystal, and any on an element, but not those behind its hull of competing phases."]}}